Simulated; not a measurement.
{"formula": "CsBa2Ta3O10", "space_group": "P4/mmm", "property": "orbital make-up of the electronic states", "method": {"name": "r²SCAN, with Löwdin's projections of the states", "program": "our DFT code", "known_error": "In our tests on 61 crystals, our DFT code and VASP agreed within 0.05 eV on a centre and 1 point on a share nine times in ten, but another choice of orbitals often changes a share by 10 to 60% of itself, and typically moves a centre by 0.1 eV, or by 0.3 for an early metal's d and 0.7 for a metal's p."}, "notes": ["Our DFT code projects the states on free atoms' orbitals, made orthogonal by Löwdin's method, and our own script averages over energy, so counts and shares are approximate.", "A shell's centre is the mean energy of the middle 80% of its filled states, over all its element's atoms, and its marks are the means around their 10% and 90% points. Its count includes its share of the bonds, so a formally empty shell has one too.", "What a shell has below the lowest energy that is counted, as in the 2s bands of N, O and F, is left out, so its count can be short.", "Energies are from the valence-band top, and states are counted down to −12 eV, or −17 for Cs 5p and Ba 5p. A shell may have gaps between its marks, so its centre is a mean and needn't be a level. Weight in a distant band can pull a mark far out, and the centre too.", "The shares of the highest filled and the lowest empty state are means over any states that are degenerate with them. Those within 0.3 eV can differ, since a flatter band nearby can outweigh that state.", "The rest of the states lies in shells that aren't named, such as most elements' outer s, or in no orbital, as between the atoms. Most metals' empty p shells aren't projected on, so their neighbours' counts and shares take in part of that weight.", "The empty d shell of Ba is projected on for the shares, and not for the counts.", "The empty d shell of Cs isn't projected on, so the other atoms' shares take in part of that weight.", "The d shell of Ba is wide enough to take in part of the neighbours' states, so its weight in the filled states can be too high.", "These states are calculated without spin–orbit coupling, which would split Ba 5p, Cs 5p and Ta 5d.", "The remaining notes are on the crystal's structure and ground state.", "The gap in r²SCAN is typically 20 to 30% too narrow, by our tests."], "values": {"filled_shells": {"Cs 5p": {"electrons_per_atom": 6.0, "centre_eV": -6.16, "lower_mark_eV": -6.6, "upper_mark_eV": -5.3}, "Ba 5p": {"electrons_per_atom": 5.9, "centre_eV": -10.16, "lower_mark_eV": -10.5, "upper_mark_eV": -8.3}, "Ta 5d": {"electrons_per_atom": 2.4, "centre_eV": -3.35, "lower_mark_eV": -5.1, "upper_mark_eV": -1.8}, "O 2p": {"electrons_per_atom": 5.0, "centre_eV": -2.07, "lower_mark_eV": -4.4, "upper_mark_eV": -0.6}}, "shares_within_0.3_eV_of_the_valence_band_top_percent": {"O 2p": 97, "Ba 5d": 1, "the rest": 2}, "shares_within_0.3_eV_of_the_conduction_band_bottom_percent": {"Ta 5d": 94, "O 2p": 3, "Ba 5d": 2, "the rest": 1}, "shares_of_the_highest_filled_state_percent": {"O 2p": 98, "Ba 5d": 1, "the rest": 1}, "shares_of_the_lowest_empty_state_percent": {"Ta 5d": 97, "Ba 5d": 2}}, "structure": {"cell": {"a": 3.963, "c": 15.901}, "sites": [["Cs", "1a", 0, 0, 0], ["Ba", "2g", 0, 0, 0.3566], ["Ta", "1d", 0.5, 0.5, 0.5], ["Ta", "2h", 0.5, 0.5, 0.2109], ["O", "2e", 0, 0.5, 0.5], ["O", "2h", 0.5, 0.5, 0.1001], ["O", "2h", 0.5, 0.5, 0.376], ["O", "4i", 0, 0.5, 0.2357]], "relaxed_in": "r²SCAN", "starting_structure": "a calculated one, made by putting other elements into a structure from the Materials Project or the Crystallography Open Database and relaxing it with the learned potential PET-OMat"}, "ground_state": {"method": "r²SCAN", "program": "our DFT code", "energy_above_hull_meV_per_atom": 0, "magnetic_order": "none"}, "notes_on_the_results": {"notes": ["The highest energy at which Cs 5p holds most of the states is −5.54 eV, with no empty range between that and the next filled states. The highest energy at which Ba 5p holds most of the states is −9.84 eV, and the next band begins 3.10 eV above that."]}, "run_times": {"this_property": ["Our DFT code, r²SCAN single point with density of states, 2 runs (16 atoms, 147 k-points, 784-point k-mesh for the density of states): 28 to 29 s each on 16 vCPUs (Intel Xeon).", "Of these, the runs added for the analysis of the shells (methods run: r²SCAN) used 7.5 vCPU-minutes.", "Of these, the runs added for the analysis of the band edges (methods run: r²SCAN) used 7.7 vCPU-minutes.", "A calculation may also rest on runs that weren't added for it."]}}